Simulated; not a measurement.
{"formula": "MgHg3Se4", "space_group": "I-42m", "property": "spin–orbit splittings at the band edges", "method": {"name": "r²SCAN with spin–orbit coupling", "program": "dft", "known_error": "In our tests on 11 semiconductors with no atom heavier than tellurium, r²SCAN's split-off energies were typically 5% under the measured ones (in Carrier and Wei, arXiv:cond-mat/0403409), while its gaps are usually too narrow, and its spin splittings have had only one test against measurement (Sakano et al., arXiv:1205.3005)."}, "notes": ["The bands, and so the gap, were made self-consistent with spin–orbit coupling, with no atom moved.", "The remaining notes are on the crystal's structure and ground state.", "The ground state's two gaps alone don't show whether spin–orbit coupling has inverted the bands."], "caution": "Some of these results are doubtful; see the notes after them.", "structure": {"cell": {"a": 6.089, "c": 12.171}, "sites": [["Mg", "2a", 0, 0, 0], ["Hg", "2b", 0, 0, 0.5], ["Hg", "4d", 0, 0.5, 0.25], ["Se", "8i", 0.2431, 0.2431, 0.1218]], "relaxed_in": "r²SCAN+rVV10", "starting_structure": "a calculated one from the Alexandria database"}, "values": {"r²SCAN_gap_without_the_coupling_eV": 0.34, "r²SCAN_gap_with_the_coupling_eV": 0.25, "valence_top_at": "Γ", "conduction_bottom_at": "Γ", "valence_split_off_energy_eV": 0.26, "valence_spin_splitting_meV": 0, "valence_spin_splitting_coefficient_α_eV_Å": 0.11, "conduction_spin_splitting_meV": 0, "conduction_spin_splitting_coefficient_α_eV_Å": "under 0.05"}, "ground_state": {"method": "r²SCAN+rVV10", "program": "dft", "energy_above_hull_meV_per_atom": 36, "magnetic_order": "none"}, "notes_on_the_results": {"notes": ["In so narrow a gap the coupling may have inverted the bands, which this calculation doesn't check.", "r²SCAN's gap with the coupling, 0.25 eV, is well under HSE06's with spin–orbit coupling, 0.66, which can make the spin splittings many times too large.", "Without the coupling, the valence edge at Γ has three levels within 24 meV. With it, the second pair of levels there lies 12 meV lower than the first, and the third 268 meV lower. That fits one threefold level which the crystal field has split, with a split-off energy of 261 meV, though the levels' orbitals weren't examined.", "Without the coupling, the conduction edge isn't a threefold level that lies clear of the other bands, so it gets no split-off energy.", "Spins at the valence edge: the band's two branches lie within 1 meV of each other. Near Γ they part by 2αk, with a linear coefficient α of 0.11 eV Å across [0 0 1] and next to nothing along it. The two branches carry next to no spin. What they have is about 5% of a full spin, and its share on one axis, 50%, doesn't count.", "Spins at the conduction edge: the band's two branches lie within 1 meV of each other. Near Γ they have no splitting that is linear in k, or one with a coefficient under 0.05 eV Å.", "The remaining notes are on the crystal's structure and ground state.", "In r²SCAN+rVV10, a gap as narrow as this crystal's is often half the real one, or less."]}, "run_times": {"this_property": ["r²SCAN single point, 2 runs (8 atoms): 8 s (75 k-points) and 12 s (200 k-points) on 4 vCPUs (AMD EPYC).", "r²SCAN single point with band energies, 3 runs (8 atoms, 5×5×5 k-mesh): from 8 s (bands at 3 k-points) to 18 s (bands at 70 k-points) on 4 vCPUs (AMD EPYC), summing to 35 s.", "r²SCAN+SOC single point with band energies (8 atoms, 75 k-points, with a search for the band edges over many further k-points): 28 s on 16 vCPUs (AMD EPYC).", "Together these used 11 vCPU-minutes."]}}